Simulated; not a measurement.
{"material": "amorphous SiO₂", "defect": "Bi in place of Si", "method": "These results are calculated by density functional theory, in the hybrid HSE06 unless a key names another functional. The film is modelled by 6 periodic cells, with no surface, which were chosen from 12 for a low energy, a wide gap and few dangling bonds. First the learned potential PET-MAD-S 1.6 quenched them from the melt at about 80 K/ps, with springs to keep hot anions from pairing. r²SCAN then aged each by keeping whichever of over 100 local disturbances lowered it, and r²SCAN+rVV10 relaxed it to zero stress. Plain r²SCAN then relaxed its atoms once more. Each site is a random Si atom of a cell. The film only relaxes about the defect, and isn't melted or annealed with it, so an impurity that was there during growth may be bonded otherwise. Our plane-wave PAW DFT code relaxed each charge at fixed volume and spin, first in r²SCAN (500 eV) from distorted starts and from the neighbouring charges' structures, and then in HSE06 (450 eV) from the best of those, at the k-point (¼, ¼, ¼), with Γ too for the band edges. Spin–orbit coupling and zero-point motion are left out. Charged cells have Kumagai and Oba's correction, and vertical levels that of Gake et al., both in our own code, with the film's dielectric constants from perturbation theory in r²SCAN, at Γ in one to three of its cells.", "known_error": "In our tests, mostly on vacancies, H and main-group guests in oxides and nitrides, a site's thermodynamic level in HSE06 moved by 0.05 eV in VASP at the same structures (root mean square), by 0.2 in a cell four times as large, and by 0.2 with 60% more starts, which moved a mean of six sites by 0.1. Most hardly moved, and a few by 1 eV or more. Those starts moved HSE06's vertical levels by 0.4 eV, and formation energies in both HSE06 and r²SCAN by 0.2, apart from two sites in Si₃N₄. Where we compared them, HSE06's gaps of such cells lay from about 1.5 eV under measured ones (SiO₂ and AlN) to about 1 over (Nb₂O₅), so whether a level near an edge is in a real film's gap isn't settled.", "check_against_measurements": "In HSE06, eleven vertical levels in amorphous oxides were 0.9 eV from measured absorption, photoemission and detrapping energies (root mean square), which misses our bar of 0.6, though an absorption also has the attraction that these leave out. The error in a change was 1.2 eV, against 2.1 for predicting none. HSE06's thermodynamic levels in two silicate glasses failed against redox potentials in melts: under 80% of pairs were in order, and changes were worse than predicting none. A melt compensates each charge and these cells don't, and the errors follow the defect's charge, by about 1 eV for each unit.", "warnings": ["Some of these results are doubtful; see the notes after them."], "definitions": "A level is the Fermi level at which two relaxed charges are equal in energy, whatever barrier lies between them. A vertical level keeps the atoms of its first charge, and has no attraction between electron and hole. Each method's edges are its own highest filled and lowest empty levels of the same cell with nothing added. They can be tail states, and they and the film's own traps can lie on the miscoordinated atoms that a fast quench leaves. U is the level at which a charge gains an electron less that at which it loses one. It is given only at sites where every carrier is on or beside the defect, and the spin on the Bi changes in both steps with no bond between anions made or broken, so its mean needn't be the difference of the mean levels. A carrier counts as spread if under about half of it lies in a sphere of 15 atoms' volume. So small a cell can't hold a shallow, hydrogen-like state. A state with no unpaired electron is spin-restricted. Each method has its own state of each charge, which is the lowest that it found, except that one with a spread carrier has to be 0.7 eV lower to count, and one with a carrier trapped elsewhere 0.5 eV. Charges that weren't tried can be lower, as the film itself can trap further carriers. A bond is any contact within 0.45 Å of the covalent radii's sum that no third atom bridges at over 80°. Formation energies have the Fermi level at the method's own valence edge, and exchange atoms with rhombohedral Bi and Si. They leave out what the glass itself gained, where undoing the defect shows a gain. If the Bi held all the change, its formal valence would be the charge plus 4. An atom's spin or share is that in its Voronoi cell.", "charges_tried": ["+1", "0", "−1", "−2"], "site": "6 of 6", "place_angstrom": [1.46, 2.62, 6.36], "bonds_of_the_Si_that_was_there_in_r2scan": "O at 1.60, O at 1.61, O at 1.63, O at 1.63 Å", "the_host_cells_atoms_by_number_of_bonds_in_r2scan": {"O": {"2": 72}, "Si": {"4": 36}}, "structure_before_relaxing_made_from_the_r2scan_host": {"lattice_angstrom": [[11.895, -0.315, -0.535], [-0.315, 11.763, -0.245], [-0.535, -0.245, 11.568]], "positions_angstrom": {"O1": [7.01, 2.31, 7.44], "O2": [3.79, 7.68, 5.48], "O3": [6.27, 6.72, 5.61], "O4": [5.13, 6.77, 0.76], "O5": [3.93, 9.84, 2.13], "O6": [6.2, 2.15, 0.77], "O7": [4.77, 0.91, 2.58], "O8": [8.99, 0.63, 6.83], "O9": [10.83, 5.07, 5.82], "O10": [11.4, 1.51, 8.77], "O11": [4.18, 3.23, 3.4], "O12": [0.66, 2.2, 5.0], "O13": [10.05, 10.08, 6.47], "O14": [0.04, 6.63, 8.41], "O15": [2.13, 10.5, 0.28], "O16": [8.41, 5.44, 6.81], "O17": [2.08, 1.24, 6.97], "O18": [3.14, 10.77, 6.29], "O19": [2.69, 3.73, 0.5], "O20": [10.22, 3.77, 8.01], "O21": [8.09, 3.7, -0.16], "O22": [11.34, 9.87, 0.41], "O23": [8.19, 1.07, -0.55], "O24": [7.39, 6.51, 1.95], "O25": [7.14, 1.1, 5.07], "O26": [2.71, 5.65, 10.67], "O27": [1.07, 5.8, 0.58], "O28": [11.13, 7.71, 5.82], "O29": [10.66, 0.18, 4.89], "O30": [2.34, 1.82, 2.39], "O31": [4.39, 5.68, 4.0], "O32": [10.57, 6.44, 10.13], "O33": [2.72, 7.92, 7.86], "O34": [10.15, 0.17, 10.63], "O35": [3.76, 1.35, 0.21], "O36": [8.92, 3.07, 5.81], "O37": [5.31, 3.92, 5.64], "O38": [3.78, 5.61, 7.1], "O39": [8.96, 4.37, 2.26], "O40": [5.44, 11.28, 0.52], "O41": [9.53, -0.34, 1.28], "O42": [0.64, 4.11, 9.96], "O43": [2.88, 8.02, 0.55], "O44": [6.59, 4.36, 3.34], "O45": [10.07, 8.13, 8.19], "O46": [5.7, 10.63, 5.77], "O47": [10.46, 4.79, 0.2], "O48": [4.04, 7.93, 10.1], "O49": [5.84, 2.22, 9.77], "O50": [2.49, 10.02, 9.41], "O51": [0.55, 3.34, 7.46], "O52": [8.44, 6.0, 4.28], "O53": [2.68, 3.6, 5.96], "O54": [6.37, 9.0, 1.28], "O55": [4.45, 3.1, 7.88], "O56": [3.46, 1.0, 4.77], "O57": [0.42, 8.62, 10.13], "O58": [10.0, 2.28, 0.91], "O59": [5.52, 7.82, 3.32], "O60": [1.1, 1.72, 0.12], "O61": [11.25, 7.17, 1.14], "O62": [8.12, 10.59, 4.76], "O63": [6.15, 10.86, 3.13], "O64": [8.51, 7.96, 6.07], "O65": [1.36, 9.08, 2.39], "O66": [5.13, 0.51, 7.88], "O67": [4.7, 9.65, 8.07], "O68": [0.16, 11.23, 9.79], "O69": [-0.16, 0.5, 3.05], "O70": [0.94, 11.39, 4.85], "O71": [10.65, 9.41, 2.6], "O72": [1.41, 6.48, 6.14], "Si73": [6.69, 2.12, 11.11], "Si74": [2.58, 0.16, 5.86], "Si75": [11.22, 7.31, 8.96], "Si76": [-0.22, 8.99, 2.05], "Si77": [2.59, 9.38, 1.37], "Si78": [11.45, 6.03, 0.0], "Si79": [4.05, 4.07, 6.67], "Si80": [5.48, 10.26, 1.8], "Si81": [9.93, 8.48, 6.62], "Si82": [5.12, 0.99, 1.01], "Si83": [1.14, 10.05, 10.3], "Si84": [6.65, 11.24, 4.6], "Si85": [9.39, 3.79, 0.82], "Si86": [8.01, 1.81, 6.27], "Si87": [10.57, 10.74, 1.59], "Si88": [7.88, 6.53, 5.71], "Si89": [9.61, 0.86, 0.18], "Si90": [4.62, 10.83, 6.95], "Si91": [1.51, 4.69, 11.2], "Si92": [9.32, 11.23, 5.64], "Si93": [5.01, 7.03, 4.63], "Si94": [6.11, 7.49, 1.82], "Si95": [2.91, 6.91, 6.63], "Si96": [7.85, 5.31, 2.94], "Si97": [2.47, 2.16, 0.8], "Si98": [-0.25, 3.35, 8.85], "Si99": [0.13, 0.71, 4.62], "Si100": [9.59, 4.33, 6.61], "Si101": [5.17, 4.27, 4.07], "Si102": [5.61, 2.02, 8.21], "Si103": [-0.3, 0.79, 10.53], "Si104": [3.52, 8.88, 8.88], "Si105": [3.64, 1.73, 3.36], "Si106": [3.45, 6.96, 11.27], "Si107": [-0.07, 6.61, 6.78], "Bi108": [1.46, 2.62, 6.36]}}, "gap_in_hse06_ev": 7.48, "gap_in_r2scan_ev": 6.37, "levels": [{"charges": "+1/0", "above_valence_edge_in_hse06_ev": 1.73, "below_conduction_edge_in_hse06_ev": 5.75, "above_valence_edge_in_r2scan_ev": 0.72}, {"charges": "0/−1", "above_valence_edge_in_hse06_ev": 2.93, "below_conduction_edge_in_hse06_ev": 4.56, "above_valence_edge_in_r2scan_ev": 2.14}, {"charges": "−1/−2", "above_valence_edge_in_hse06_ev": 8.19, "below_conduction_edge_in_hse06_ev": -0.71, "above_valence_edge_in_r2scan_ev": 7.24, "notes_on_hse06": ["Here it lies above the conduction edge, so charge −2 is at best metastable."]}], "vertical_levels": [{"from_charge": "+1", "to_charge": "0", "above_valence_edge_in_hse06_ev": 5.23, "below_conduction_edge_in_hse06_ev": 2.26}, {"from_charge": "0", "to_charge": "+1", "above_valence_edge_in_hse06_ev": 0.25, "below_conduction_edge_in_hse06_ev": 7.24}, {"from_charge": "0", "to_charge": "−1", "above_valence_edge_in_hse06_ev": 4.3, "below_conduction_edge_in_hse06_ev": 3.19}, {"from_charge": "−1", "to_charge": "0", "above_valence_edge_in_hse06_ev": 1.75, "below_conduction_edge_in_hse06_ev": 5.73}, {"from_charge": "−2", "to_charge": "−1", "above_valence_edge_in_hse06_ev": 6.65, "below_conduction_edge_in_hse06_ev": 0.84}], "u_by_charge_in_hse06_ev": {"−1": 5.27}, "states_in_hse06": [{"charge": "+1", "unpaired_electrons": 0, "lowest_of_the_charges_tried_at_fermi_levels": "below 1.73 eV", "formation_energy_in_r2scan_ev": 7.06, "correction_included_in_hse06_ev": 0.64, "bonds_of_the_added_Bi": "O at 2.03, O at 2.05, O at 2.58 Å", "new_bonds_between_anions": ["O17–O51 at 1.44 Å"], "other_minima": [{"uncorrected_energy_over_this_in_hse06_ev": 0.23, "unpaired_electrons": 0}], "unpaired_electrons_tried_in_either_method": [0], "starts": {"HSE06": 2, "r²SCAN": 9}, "largest_force_ev_per_angstrom": 0.051, "relaxed_positions_of_atoms_that_moved_over_0.15_angstrom": {"O1": [7.11, 2.41, 7.51], "O4": [5.26, 6.79, 0.67], "O5": [3.91, 9.63, 2.25], "O6": [5.95, 2.03, 0.82], "O7": [4.35, 0.71, 2.62], "O9": [11.08, 4.99, 5.69], "O10": [11.52, 1.41, 8.82], "O11": [4.55, 3.05, 3.45], "O12": [0.09, 2.36, 4.47], "O13": [10.07, 10.14, 6.24], "O15": [2.15, 10.35, 0.4], "O16": [8.7, 5.49, 6.77], "O17": [1.81, 1.8, 7.35], "O18": [2.85, 11.42, 6.65], "O19": [2.66, 3.79, 0.3], "O20": [10.55, 3.6, 7.73], "O21": [7.95, 3.62, 0.15], "O22": [11.33, 9.66, 0.35], "O23": [8.08, 1.03, -0.34], "O26": [2.84, 5.67, 10.53], "O27": [0.94, 5.71, 0.01], "O29": [10.23, 0.12, 4.51], "O30": [2.3, 2.32, 2.46], "O31": [4.5, 5.57, 4.0], "O32": [10.3, 6.45, 9.98], "O35": [3.52, 1.31, 0.27], "O37": [5.47, 3.95, 5.71], "O39": [9.19, 4.47, 2.29], "O40": [5.22, 11.19, 0.58], "O42": [1.04, 3.98, 9.48], "O43": [2.92, 7.87, 0.58], "O44": [6.8, 4.39, 3.39], "O45": [10.14, 8.32, 8.12], "O46": [5.23, 10.86, 5.67], "O47": [10.41, 4.62, 0.01], "O49": [5.91, 2.37, 9.87], "O50": [2.34, 9.97, 9.46], "O51": [0.7, 2.69, 7.13], "O52": [8.61, 6.07, 4.26], "O53": [2.84, 3.73, 5.74], "O56": [3.05, 1.28, 4.85], "O57": [0.33, 8.54, 10.25], "O60": [0.93, 1.81, 0.29], "O61": [11.29, 6.93, 0.99], "O62": [7.78, 10.55, 5.02], "O65": [1.32, 8.83, 2.39], "O66": [5.31, 0.6, 8.05], "O67": [4.49, 9.82, 8.03], "O68": [0.09, 11.19, 10.04], "O69": [-0.04, 0.15, 3.04], "O70": [0.56, 11.83, 5.3], "O71": [10.58, 9.13, 2.5], "Si73": [6.56, 2.07, 11.29], "Si74": [2.22, 0.69, 6.13], "Si76": [-0.25, 8.75, 1.96], "Si77": [2.59, 9.19, 1.44], "Si78": [11.33, 5.9, -0.27], "Si82": [4.85, 0.87, 1.08], "Si83": [1.06, 9.98, 10.45], "Si84": [6.41, 11.33, 4.66], "Si87": [10.58, 10.51, 1.55], "Si90": [4.4, 11.1, 7.03], "Si91": [1.6, 4.67, 10.85], "Si92": [9.14, 11.25, 5.53], "Si96": [8.01, 5.37, 2.94], "Si97": [2.35, 2.3, 0.82], "Si98": [0.0, 3.09, 8.64], "Si99": [-0.18, 0.78, 4.52], "Si100": [9.75, 4.28, 6.49], "Si101": [5.38, 4.21, 4.12], "Si102": [5.71, 2.14, 8.3], "Si105": [3.53, 1.82, 3.42], "Bi108": [1.02, 4.12, 4.87]}}, {"charge": "0", "unpaired_electrons": 1, "carriers": "on or beside the defect", "lowest_of_the_charges_tried_at_fermi_levels": "above 1.73 eV and below 2.93 eV", "formation_energy_in_r2scan_ev": 7.79, "bonds_of_the_added_Bi": "O at 2.01, O at 2.06, O at 2.09, O at 2.11 Å", "atoms_with_most_spin": [{"atom": "O51", "spin": 0.32, "from_the_added_atom_angstrom": 2.1, "bonds": "Si at 1.62, Bi at 2.09 Å"}, {"atom": "O12", "spin": 0.32, "from_the_added_atom_angstrom": 2.1, "bonds": "Si at 1.63, Bi at 2.11 Å"}, {"atom": "Bi108", "spin": 0.23}], "unpaired_electrons_tried_in_either_method": [1], "starts": {"HSE06": 1, "r²SCAN": 16}, "largest_force_ev_per_angstrom": 0.014, "relaxed_positions_of_atoms_that_moved_over_0.15_angstrom": {"O7": [4.9, 1.0, 2.61], "O8": [9.12, 0.6, 6.74], "O12": [0.55, 2.15, 4.34], "O17": [1.89, 1.13, 6.9], "O19": [2.72, 3.77, 0.66], "O22": [11.15, 9.62, 0.3], "O23": [8.26, 1.12, -0.75], "O26": [2.61, 5.68, 10.78], "O27": [1.13, 5.9, 0.94], "O29": [10.79, 0.05, 4.79], "O32": [10.68, 6.48, 10.3], "O41": [9.4, -0.43, 1.1], "O42": [0.31, 4.23, 10.48], "O51": [0.95, 3.85, 8.12], "O53": [2.75, 3.68, 5.77], "O61": [11.12, 7.05, 1.33], "O69": [-0.24, 0.3, 2.78], "O70": [1.05, 11.38, 4.57], "O71": [10.5, 9.36, 2.54], "Si78": [11.48, 6.0, 0.15], "Si87": [10.4, 10.58, 1.4], "Si91": [1.47, 4.76, 11.48], "Si98": [-0.26, 3.55, 9.16], "Si99": [0.14, 0.57, 4.31], "Bi108": [0.99, 2.87, 6.28]}}, {"charge": "−1", "unpaired_electrons": 0, "carriers": "on or beside the defect", "lowest_of_the_charges_tried_at_fermi_levels": "above 2.93 eV", "formation_energy_in_r2scan_ev": 9.92, "correction_included_in_hse06_ev": 0.21, "bonds_of_the_added_Bi": "O at 2.10, O at 2.12, O at 2.15, O at 2.21 Å", "unpaired_electrons_tried_in_either_method": [0, 2], "starts": {"HSE06": 1, "r²SCAN": 26}, "largest_force_ev_per_angstrom": 0.021, "relaxed_positions_of_atoms_that_moved_over_0.15_angstrom": {"O1": [7.19, 2.19, 7.54], "O2": [3.73, 7.43, 5.3], "O3": [6.33, 6.84, 5.42], "O4": [5.19, 6.76, 0.52], "O6": [6.16, 2.01, 0.85], "O7": [4.51, 0.66, 2.48], "O8": [9.15, 0.63, 6.71], "O9": [10.89, 5.05, 6.02], "O10": [11.01, 1.74, 9.45], "O11": [5.03, 2.76, 3.7], "O12": [0.51, 2.12, 4.42], "O13": [10.15, 10.1, 6.33], "O14": [0.04, 6.77, 8.54], "O17": [2.02, 1.51, 6.89], "O18": [3.04, 10.96, 6.35], "O19": [2.8, 3.81, 0.09], "O20": [9.99, 3.93, 8.23], "O21": [8.11, 3.57, 0.04], "O22": [11.15, 9.48, 0.38], "O23": [8.26, 0.95, -0.29], "O26": [2.71, 5.75, 10.38], "O27": [1.06, 5.75, 0.24], "O29": [10.54, 0.04, 4.53], "O30": [2.77, 2.51, 2.4], "O31": [4.63, 5.38, 3.93], "O32": [10.44, 6.53, 10.17], "O33": [2.79, 8.02, 7.71], "O34": [10.27, -0.01, 11.12], "O37": [5.82, 4.15, 5.86], "O38": [3.91, 5.65, 7.21], "O39": [9.23, 4.59, 2.22], "O41": [9.48, -0.53, 1.56], "O42": [0.69, 4.11, 9.57], "O44": [6.99, 4.36, 3.47], "O46": [5.59, 10.74, 5.73], "O47": [10.54, 4.56, 0.02], "O48": [4.04, 8.03, 9.99], "O49": [6.01, 2.08, 9.87], "O51": [-0.3, 2.68, 7.53], "O52": [8.61, 6.25, 4.19], "O53": [3.32, 3.6, 5.72], "O55": [4.76, 3.28, 8.02], "O56": [3.31, 0.97, 4.66], "O57": [0.27, 8.79, 10.19], "O58": [9.98, 2.19, 1.21], "O59": [5.33, 7.65, 3.13], "O60": [1.15, 1.82, 0.48], "O61": [11.3, 6.83, 1.19], "O65": [1.34, 8.87, 2.31], "O67": [4.65, 9.82, 8.06], "O68": [0.2, 11.46, 9.99], "O69": [0.02, 0.07, 2.88], "O70": [0.85, 11.41, 4.97], "O71": [10.66, 9.1, 2.63], "O72": [1.43, 6.38, 6.31], "Si73": [6.73, 1.99, 11.27], "Si74": [2.45, 0.35, 5.9], "Si75": [11.13, 7.43, 9.03], "Si76": [-0.25, 8.69, 2.05], "Si78": [11.43, 5.89, -0.12], "Si79": [4.4, 4.16, 6.71], "Si82": [5.02, 0.87, 0.97], "Si87": [10.54, 10.42, 1.6], "Si88": [7.93, 6.64, 5.61], "Si89": [9.63, 0.74, 0.53], "Si90": [4.54, 10.99, 6.94], "Si91": [1.54, 4.72, 10.82], "Si92": [9.35, 11.21, 5.48], "Si93": [5.0, 6.86, 4.48], "Si96": [8.05, 5.43, 2.92], "Si97": [2.61, 2.38, 0.8], "Si98": [-0.58, 3.26, 8.95], "Si99": [0.11, 0.59, 4.42], "Si101": [5.6, 4.13, 4.25], "Si102": [5.77, 2.05, 8.29], "Si103": [-0.32, 0.9, 10.93], "Si105": [3.82, 1.78, 3.41], "Si106": [3.46, 6.99, 11.09], "Si107": [-0.05, 6.63, 6.93], "Bi108": [1.16, 3.25, 6.06]}}, {"charge": "−2", "unpaired_electrons": 1, "carriers": "on or beside the defect", "formation_energy_in_r2scan_ev": 17.16, "correction_included_in_hse06_ev": 1.24, "bonds_of_the_added_Bi": "O at 2.19, O at 2.22, O at 2.26, O at 2.38 Å", "atoms_with_most_spin": [{"atom": "Bi108", "spin": 0.56}], "unpaired_electrons_tried_in_either_method": [1], "starts": {"HSE06": 1, "r²SCAN": 31}, "largest_force_ev_per_angstrom": 0.027, "relaxed_positions_of_atoms_that_moved_over_0.15_angstrom": {"O1": [7.11, 2.15, 7.47], "O2": [3.75, 7.52, 5.44], "O6": [6.25, 2.0, 0.76], "O7": [4.66, 0.74, 2.51], "O8": [9.18, 0.67, 6.6], "O10": [11.51, 1.66, 8.81], "O11": [4.71, 3.0, 3.43], "O12": [0.41, 1.98, 4.1], "O17": [1.66, 1.4, 6.71], "O18": [2.96, 11.0, 6.39], "O19": [2.85, 3.82, 0.41], "O22": [11.09, 9.39, 0.21], "O27": [1.18, 5.87, 0.82], "O29": [10.61, -0.19, 4.48], "O30": [2.52, 2.1, 2.39], "O31": [4.55, 5.55, 3.94], "O32": [10.65, 6.45, 10.27], "O37": [5.57, 4.03, 5.76], "O39": [9.11, 4.51, 2.25], "O41": [9.44, -0.52, 1.08], "O42": [0.28, 4.26, 10.39], "O44": [6.84, 4.37, 3.45], "O46": [5.52, 10.73, 5.73], "O47": [10.58, 4.56, 0.13], "O51": [1.01, 3.95, 8.0], "O52": [8.54, 6.16, 4.27], "O53": [3.02, 3.55, 5.59], "O58": [9.91, 2.17, 1.06], "O61": [11.12, 6.85, 1.3], "O62": [7.99, 10.52, 4.84], "O65": [1.22, 8.91, 2.28], "O69": [-0.1, 0.0, 2.65], "O70": [0.97, 11.3, 4.62], "O71": [10.44, 9.16, 2.45], "Si74": [2.37, 0.33, 5.8], "Si76": [-0.37, 8.7, 2.0], "Si78": [11.5, 5.87, 0.06], "Si87": [10.41, 10.4, 1.34], "Si90": [4.47, 10.93, 6.95], "Si92": [9.35, 11.17, 5.46], "Si97": [2.57, 2.27, 0.79], "Si98": [-0.15, 3.56, 8.97], "Si99": [0.1, 0.46, 4.21], "Si101": [5.4, 4.19, 4.17], "Si103": [-0.2, 0.94, 10.54], "Bi108": [0.68, 3.22, 5.89]}}], "notes_on_the_results": {"warnings": ["HSE06 often shares a hole between two O in silica, as at five of our six sites of Al there, where spin resonance finds it on one."]}}